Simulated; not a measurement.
{"formula": "Na2Nb3Cl9", "space_group": "C2/m", "property": "relaxed structure and formation energy", "method": {"name": "r²SCAN", "program": "dft", "known_error": "On oxides and halides in our tests, it missed measured formation enthalpies by 0.07 eV per atom and volumes by 1% on average. Its competing phases and elements may have used any of our builds. Put on one zero, their energies agreed within 0.13 meV per atom in nine of ten, but about one magnetic run in fifty ended in another state."}, "notes": ["A learned potential took the relaxation's first steps, and DFT finished it. No distortion of lower symmetry was looked for, except any that an order of spins or orbitals brings, so the crystal may be unstable against one.", "The hull is built from a list of measured and predicted phases of these elements, in the same method. Most of those were relaxed by a learned potential and then loosely by DFT, which in a few left the potential's cell as it was.", "In our tests the cohesive energies of 22 transition metals missed by 0.4 eV per atom on average, and a compound carries its elements' errors in proportion.", "A label such as Nb1 counts that element's sites, in the structure's order.", "The formation energy is relative to bcc Na, bcc Nb and Cl₂ molecules.", "Our list of phases has no other structure of this formula, so none was compared.", "The gap of a halide in r²SCAN is typically 25 to 35% too narrow, by our tests."], "structure": {"cell": {"a": 9.523, "b": 16.133, "c": 9.364, "beta": 113.38}, "sites": [["Na", "8j", 0.1158, 0.1608, 0.35], ["Nb", "4i", 0.3639, 0, 0.1266], ["Nb", "8j", 0.1361, 0.4101, 0.1442], ["Cl", "4g", 0, 0.287, 0], ["Cl", "4i", 0.1748, 0, 0.6606], ["Cl", "4i", 0.193, 0, 0.2867], ["Cl", "8j", 0.0032, 0.394, 0.3192], ["Cl", "8j", 0.1793, 0.1074, 0.9779], ["Cl", "8j", 0.1887, 0.2049, 0.6643]], "relaxed_in": "r²SCAN", "before_relaxation": {"source": "a calculated one from the Materials Cloud three-dimensional crystals database, as copied in the data set Massive Atomic Diversity", "space_group": "C2/m", "cell": {"a": 9.418, "b": 16.004, "c": 9.281, "beta": 113.3}, "sites": [["Na", "8j", 0.1165, 0.1606, 0.349], ["Nb", "4i", 0.3628, 0, 0.1266], ["Nb", "8j", 0.1366, 0.4097, 0.1449], ["Cl", "4g", 0, 0.287, 0], ["Cl", "4i", 0.1751, 0, 0.6599], ["Cl", "4i", 0.1922, 0, 0.2856], ["Cl", "8j", 0.0018, 0.3939, 0.3191], ["Cl", "8j", 0.1785, 0.1074, 0.9777], ["Cl", "8j", 0.1889, 0.2043, 0.6651]]}}, "values": {"formation_energy_eV_per_atom": -1.699, "energy_above_hull_meV_per_atom": 4, "cohesive_energy_eV_per_atom": 4.06, "band_gap_eV": 1.11, "gap_is_direct": false, "least_direct_gap_eV": 1.13, "density_g_per_cm3": 3.24, "volume_Å3_per_atom": 23.58, "magnetic_order": "none", "dimensions_of_bonding": 3, "is_polar": false, "nearest_neighbours_Å": {"Nb–Cl": 2.45, "Na–Cl": 2.82}, "neighbours": {"Na": "5 Cl (4 at 2.82 to 2.94 and 1 at 3.35 Å) [1 more Cl at 3.64 Å]", "Nb1 and Nb2": "5 Cl at 2.45 to 2.66 Å and 4 Nb at 2.90 to 2.92 Å", "Cl1, Cl2 and Cl4": "2 Nb at 2.45 to 2.46 Å (72 to 73° apart)", "Cl3": "1 Nb at 2.61 Å and 2 Na at 2.82 Å", "Cl5": "2 Nb at 2.46 and 2.47 Å (73° apart) and 1 Na at 3.35 Å", "Cl6": "1 Nb at 2.66 Å and 3 Na (1 at 2.83, 1 at 2.89 and 1 at 2.94 Å)"}, "lowest_mixture_of_other_formulas": [{"formula": "Nb3Cl7", "space_group": "Cmce", "share_of_atoms": 0.714, "formation_energy_eV_per_atom": -1.545, "structure_is_from": "the Materials Project"}, {"formula": "NaCl", "space_group": "Fm-3m", "share_of_atoms": 0.286, "formation_energy_eV_per_atom": -2.098, "structure_is_from": "the Materials Project"}], "energy_above_that_mixture_meV_per_atom": 4}, "notes_on_the_results": {"notes": ["Through its 5 Cl, Na shares edges with 2 Na and 1 Nb, and corners with 3 Na (Na–Cl–Na 134 to 145°) and 4 Nb. Through its 5 Cl, Nb1 shares corners with 4 Na and 4 Nb (Nb–Cl–Nb 73°). Through its 5 Cl, Nb2 shares an edge with 1 Na, and corners with 2 Na and 4 Nb (Nb–Cl–Nb 72 to 73°).", "The relaxed crystal is itself among the listed phases, one built by analogy with a form of K₂Nb₃Cl₉.", "No lower state came from starting with parallel or opposed spins.", "The band gap is indirect, from a point near k = (0.19, 0, 0.15) to Γ. At their nearest, the two edges' k-points lie 0.21 Å⁻¹ apart. The least direct gap lies at Γ. Here k is in the reciprocal axes of the conventional cell."]}, "run_times": {"relaxation_and_ground_state": ["The learned potential PET-MAD, first guess at the structure, which DFT may not use (28 atoms): 16 s on 4 vCPUs (AMD EPYC).", "r²SCAN single point, 3 runs (28 atoms): from 15 s (20 k-points, spin-polarised) to 17 s (12 k-points, spin-polarised, light settings) on 16 vCPUs (AMD EPYC), summing to 47 s.", "r²SCAN single point (28 atoms, 12 k-points, light settings): 12 s on 4 vCPUs (AMD EPYC).", "r²SCAN relaxation (28 atoms, 20 k-points, 5 steps): 17 s on 16 vCPUs (AMD EPYC).", "r²SCAN single point with band energies, 2 runs (28 atoms, 20 k-points): 13 s (bands at 11 k-points) and 21 s (bands at 58 k-points) on 16 vCPUs (AMD EPYC).", "Together these used 28 vCPU-minutes."]}}